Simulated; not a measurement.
{"film": "amorphous Ga–Zn oxide (Ga:Zn = 5:1)", "defect": "an oxygen vacancy", "method": "Plane-wave PAW DFT in VASP 6.6.1, with the potentials In_d, Ga_d_GW, Zn, O and H, at 450 eV, in a periodic amorphous cell of about 72 metal atoms, made self-consistent at the one k-point (¼, ¼, ¼). Each run begins with a rough one in PBEsol, which in a charged cell gives a BRMIX warning, as it starts from neutral atoms. Every run is a single point at a structure that r²SCAN relaxed in our DFT code, in a cell that a learned potential had quenched. A defect's structure is a minimum from a search about one site. It needn't be the lowest there, nor its charge the stable one. The cell has one defect for about 100 O, and a uniform background cancels any charge. Its O are matched to the perfect film's by the least movement, which also names any vacant site, and a distance from the defect is from the nearest of that site and its H. r²SCAN and LAK are meta-GGAs, and HSE06 is a screened hybrid. A hyperfine coupling, as ESR or ENDOR sees it, is between the cell's one unpaired electron and a nucleus, with the atoms at rest, scalar relativity and no spin–orbit coupling. It has an isotropic (Fermi contact) part and a dipolar one, and its principal values include both. The core's polarisation is included for O, and left out for the metals. The nuclear g-factors are 5.586 for ¹H, −0.758 for ¹⁷O, 1.231 for ¹¹⁵In, 1.344 for ⁶⁹Ga and 0.350 for ⁶⁷Zn, from PySCF's table. An atom's spin is that within its own sphere, so the atoms' spins add up to less than one, and H's small sphere holds only about 37% of a neutral H atom's. The spread is the share of the atoms over which the spin lies, by the participation ratio of their spins' sizes. The pattern's standard deviation is that in field of all the ESR lines together, resolved splittings included, from the couplings of all the cell's In, Ga and H, taken as those isotopes, over all directions, at a g of 2 and in a much greater field. It isn't one line's width, and where one nucleus gives most of it, ESR may see separate lines. In, Ga and Zn count as bonded to O within 2.65, 2.35 and 2.5 Å, and to H within 2.45, 2.2 and 2.25, and H to O within 1.3.", "film's_making": "The film is modelled by 8 cubic, periodic and stoichiometric cells of 174 atoms, with no surface and no hydrogen of their own. A learned potential cooled each from a melt, at 10 K/ps from 1,900 to 700 K, at no pressure. r²SCAN relaxed the cells to zero pressure, though a cube keeps a shear stress of about 1 GPa, and aged them: it put a vacancy (neutral, and +2) or a proton at each O, or a hydride beside each metal atom, relaxed, undid that and relaxed again, and kept any form that was over 0.04 eV lower with no O–O or metal–metal bond. A wider search can still find lower ones. A sputtered or ALD film isn't made so, and its structure may differ.", "known_errors": "Such a form is almost never the stable one, and many sites have none. Of about 2,100, 99% lay over the mean of the two neighbouring charges in HSE06, and a neutral H atom by 1.7 to 3.2 eV. In eight small radicals in r²SCAN, each element's largest principal values were on average within 3% of those of PySCF with all electrons. In another, whose spin lies in a p orbital of O, r²SCAN's isotropic part there was 50% too large, and HSE06's 4%. At a Zn with spin in its d shell, the core's term that is left out can exceed the isotropic coupling. In six defects' cells in r²SCAN, four k-points moved the largest isotropic coupling by at most 3%, though in three the gap closed, so a larger cell, which wasn't tried, might not hold the electron so. LAK's and HSE06's values are at r²SCAN's structure, and would differ at their own. No second code has repeated a film.", "lab_check": "Against the largest principal values at ten nuclei, of interstitial Zn in ZnSe, H in CaF₂, muonium in MgO and the radicals ZnH, GaO and InO, HSE06's median miss was 5%, with eight within 30%, which passes our bars of 15% and three quarters. r²SCAN's was 5%, and LAK's 6%. But the only Ga and In among them, in GaO and InO, were 46 and 68% too small in HSE06, 30 and 44% in r²SCAN, and 10 and 12% in LAK. We found no measured coupling of a vacancy, or in a film.", "series": "Hyperfine couplings: oxygen vacancies in amorphous Ga–Zn oxide (Ga:Zn = 5:1)", "cell": {"name": "cell 3, site 145", "atoms_with_no_defect": "Ga60 Zn12 O102", "side_Å": 12.83, "film's_density_g/cm³": 5.2}, "charge": "+1", "metals_about_the_vacant_site_in_the_perfect_film": "Ga3", "atoms_within_4_Å_of_the_defect_or_described_below,_by_their_numbers_in_this_cell,_xyz_in_Å": "the vacant site: 0.00 0.00 0.00; Ga 3: -1.04 0.49 1.19; Ga 59: -0.13 -1.57 -0.97; Ga 10: 1.64 0.86 -0.92; O 109: 1.62 1.45 0.86; O 114: 1.56 -0.89 -1.56; O 94: -1.24 -0.64 -2.08; O 72: 1.99 -1.21 1.20; O 121: -1.20 2.29 0.73; O 95: 0.48 2.01 -1.83; O 142: -0.85 -2.65 0.38; O 76: -0.10 0.19 2.80; Ga 41: 1.70 0.17 2.24; O 164: -2.66 -0.39 1.21; Zn 71: -1.43 1.23 -2.48; Ga 26: -2.57 -2.21 0.76; Ga 36: -0.69 3.50 -0.77; O 152: -0.06 -3.23 -1.90; O 138: 3.45 1.32 -1.16; Ga 43: 1.68 3.23 1.45; Ga 9: -2.47 3.31 1.64", "about_this_form": ["The perfect film here is a lower form of the cell, to which the search for this defect led."], "electrons": "one more than O²⁻, OH⁻, H⁻ and H₂ need", "spin's_spread": {"r²SCAN": 0.042, "LAK": 0.042, "HSE06": 0.038}, "atom_with_the_most_spin_in_its_sphere": {"r²SCAN": "Ga 3", "LAK": "Ga 3", "HSE06": "Ga 3"}, "nuclei,_which_are_any_H_and_the_atoms_with_the_most_spin_or_contact_density": [{"nucleus": "⁶⁹Ga of atom 3", "neighbours": "O at 1.84, 1.86 and 1.89 Å; nearest metal Ga at 2.96 Å", "from_the_defect_Å": 1.66, "in_the_perfect_film": "O at 1.82, 1.83, 1.85 and 1.89 Å; nearest metal Ga at 3.02 Å", "moved_from_there_Å": 0.18, "spin_in_s,_p_and_d": {"r²SCAN": "0.094 0.101 0.011", "LAK": "0.096 0.100 0.010", "HSE06": "0.097 0.104 0.013"}, "isotropic_coupling_MHz": {"r²SCAN": 1843, "LAK": 1865, "HSE06": 1852}, "principal_values_MHz": {"r²SCAN": [1775, 1776, 1977], "LAK": [1792, 1793, 2008], "HSE06": [1782, 1783, 1990]}}, {"nucleus": "¹⁷O of atom 164", "neighbours_(and_how_many_O_each_metal_has)": "Ga at 1.84 Å (3 O), Ga at 1.87 Å (4 O), Zn at 2.20 Å (5 O), Zn at 2.23 Å (5 O)", "from_the_defect_Å": 2.95, "in_the_perfect_film": "Ga at 1.83 Å (4 O), Ga at 1.87 Å (4 O), Zn at 2.17 Å (5 O), Zn at 2.28 Å (5 O)", "moved_from_there_Å": 0.04, "spin_in_s,_p_and_d": {"r²SCAN": "0.004 0.056 0.000", "LAK": "0.004 0.058 0.000", "HSE06": "0.004 0.054 0.000"}, "isotropic_coupling_MHz": {"r²SCAN": -36.6, "LAK": -38.7, "HSE06": -35.8}, "principal_values_MHz": {"r²SCAN": [-24.9, -25.1, -59.8], "LAK": [-27.3, -27.6, -61.3], "HSE06": [-24.3, -24.7, -58.4]}}, {"nucleus": "⁶⁹Ga of atom 59", "neighbours": "O at 1.83, 1.87, 1.90 and 1.91 Å; nearest metal Ga at 2.91 Å", "from_the_defect_Å": 1.85, "in_the_perfect_film": "O at 1.84, 1.88, 1.92, 1.92 and 1.97 Å; nearest metal Ga at 2.84 Å", "moved_from_there_Å": 0.09, "spin_in_s,_p_and_d": {"r²SCAN": "0.012 0.020 0.013", "LAK": "0.010 0.017 0.013", "HSE06": "0.012 0.021 0.014"}, "isotropic_coupling_MHz": {"r²SCAN": 221, "LAK": 191, "HSE06": 208}, "principal_values_MHz": {"r²SCAN": [200, 203, 260], "LAK": [168, 171, 233], "HSE06": [186, 189, 248]}}, {"nucleus": "¹⁷O of atom 121", "neighbours_(and_how_many_O_each_metal_has)": "Ga at 1.86 Å (3 O), Ga at 1.86 Å (5 O), Ga at 2.00 Å (6 O)", "from_the_defect_Å": 2.69, "in_the_perfect_film": "Ga at 1.85 Å (4 O), Ga at 1.85 Å (5 O), Ga at 1.98 Å (6 O)", "moved_from_there_Å": 0.1, "spin_in_s,_p_and_d": {"r²SCAN": "0.006 0.033 0.000", "LAK": "0.006 0.036 0.000", "HSE06": "0.006 0.032 0.000"}, "isotropic_coupling_MHz": {"r²SCAN": -54.2, "LAK": -53.9, "HSE06": -53.7}, "principal_values_MHz": {"r²SCAN": [-47.2, -47.4, -68.1], "LAK": [-46.9, -47.1, -67.8], "HSE06": [-46.7, -47.1, -67.3]}}, {"nucleus": "⁶⁹Ga of atom 9", "neighbours": "O at 1.86, 1.91, 1.93, 1.99 and 2.18 Å; nearest metal Ga at 3.01 Å", "from_the_defect_Å": 4.44, "in_the_perfect_film": "O at 1.85, 1.92, 1.94, 2.03 and 2.09 Å; nearest metal Ga at 3.06 Å", "moved_from_there_Å": 0.1, "spin_in_s,_p_and_d": {"r²SCAN": "0.004 0.003 0.001", "LAK": "0.004 0.003 0.001", "HSE06": "0.004 0.003 0.001"}, "isotropic_coupling_MHz": {"r²SCAN": 83.6, "LAK": 75.1, "HSE06": 71.6}, "principal_values_MHz": {"r²SCAN": [81.3, 81.6, 88.0], "LAK": [72.6, 72.8, 79.8], "HSE06": [69.3, 69.6, 76.0]}}, {"nucleus": "⁶⁹Ga of atom 10", "neighbours": "O at 1.86, 1.87, 1.88 and 1.89 Å; nearest metal Ga at 3.00 Å", "from_the_defect_Å": 2.06, "in_the_perfect_film": "O at 1.89, 1.92, 1.95, 1.95 and 1.96 Å; nearest metal Ga at 2.84 Å", "moved_from_there_Å": 0.19, "spin_in_s,_p_and_d": {"r²SCAN": "0.003 0.002 0.003", "LAK": "0.001 0.000 0.003", "HSE06": "0.003 0.002 0.003"}, "isotropic_coupling_MHz": {"r²SCAN": 60.6, "LAK": 36.4, "HSE06": 48.2}, "principal_values_MHz": {"r²SCAN": [56.5, 57.0, 68.3], "LAK": [32.3, 32.8, 44.0], "HSE06": [43.8, 44.3, 56.6]}}], "ESR_pattern's_standard_deviation_mT": {"whole": {"r²SCAN": 74.5, "LAK": 75.2, "HSE06": 74.7}, "without_the_nucleus_that_adds_most": {"r²SCAN": 10.7, "LAK": 9.2, "HSE06": 9.7}}, "run_times": ["r²SCAN single point with spin, and hyperfine couplings, in VASP (173 atoms): 1,845 s on 16 vCPUs (AMD EPYC).", "LAK single point with spin, and hyperfine couplings, in VASP (173 atoms): 1,734 s on 16 vCPUs (Intel Xeon).", "HSE06 single point with spin, and hyperfine couplings, in VASP (173 atoms): 3,841 s on 32 vCPUs (AMD EPYC)."]}